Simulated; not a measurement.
{"formula": "Ni5Ir2Ga", "space_group": "Fmmm", "property": "magnetocrystalline anisotropy and orbital moments", "method": {"name": "r²SCAN with spin–orbit coupling, in the projected form, by second variation, summed by tetrahedra, without the spins' canting", "program": "dft", "known_error": "On 20 ferromagnetic metals in our tests, given their measured structures and orders, it had the measured easy direction for 16 and the anisotropy constant within a factor of two for 10, but another order can reverse its sign. r²SCAN has no unique form for spins that can tilt. On 60 random magnets with small cells, in the DFT code but with smearing, older PAW data and coarser k-meshes, the spin–orbit part in its multicollinear form, which we trust less, differed from the projected form's by a median of 21%, and had the other sign for 6."}, "notes": ["The anisotropy field is 2K/M, the magnetic hardness is √(K/μ₀M²), and the bound on the energy product is for a coercivity as large as that field.", "With so heavy an element, second variation can be a third off a self-consistent result.", "The anisotropy is for 0 K, and includes the dipolar energy. We haven't tested the orbital moments against measurements.", "An element's sites are numbered as they come in the structure.", "The remaining notes are on the crystal's structure and ground state.", "r²SCAN can give a metal moments that are too large, or that the real one lacks, and can choose the wrong order."], "values": {"anisotropy_constant_MJ_per_m3": 5.73, "anisotropy_energy_meV_per_magnetic_atom": 0.49, "easy_axis": "c", "hard_axis": "a", "direction_is_clear_of_the_k_point_error": true, "anisotropy_field_T": 27, "magnetic_hardness_parameter": 4.99, "bound_on_the_energy_product_kJ_per_m3": 58, "spin_magnetisation_T": 0.54, "orbital_moments_μB": {"spins along c": {"Ni1": 0.046, "Ni2": 0.004, "Ir": 0.11, "Ga": 0.002}, "spins along b": {"Ni1": 0.022, "Ni2": 0.046, "Ir": 0.091, "Ga": -0.004}}}, "structure": {"cell": {"a": 5.2, "b": 7.241, "c": 10.189}, "sites": [["Ni", "4a", 0, 0, 0], ["Ni", "16j", 0.25, 0.25, 0.124], ["Ir", "8i", 0, 0, 0.2451], ["Ga", "4b", 0, 0, 0.5]], "relaxed_in": "r²SCAN", "starting_structure": "a calculated one from the Alexandria database"}, "ground_state": {"method": "r²SCAN", "program": "dft", "energy_above_hull_meV_per_atom": 63, "magnetic_order": "ferromagnetic"}, "notes_on_the_results": {"notes": ["Spin–orbit coupling is added to the collinear state by second variation. In r²SCAN the spin moments within atomic spheres are Ni1 0.67, Ni2 0.71, Ir 0.60 μB. The magnetic atoms are taken to be those of Ni1, Ni2 and Ir.", "The easiest direction is c. Spins along b cost 0.49 meV per magnetic atom more, and along a, the hardest, 3.74. The barrier between the first two is K = 5.73 MJ/m³, to within about 0.25 from the k-points and how they are summed.", "In meV per magnetic atom, the energy along b less that along c is made of +0.53 from spin–orbit coupling in second variation with smearing, −0.04 from removing the smearing and +0.00 from the dipolar fields between the atoms (without a sample's shape). Half the change in each element's spin–orbit energy is Ni −0.32, Ir +0.76, Ga +0.01. That splits what two elements cause together equally between them, and would add up to the first part if second order were exact.", "Orbital moments are means over a site's atoms, projected on orthogonalised (Löwdin) atomic orbitals, in second variation, and positive where parallel to the atom's spin.", "The dipolar part is summed over the spin density of the run without spin–orbit coupling. It leaves out each atom's field on itself, taking an atom to be all the points that lie nearest to it.", "In its projected form, r²SCAN sees the spin density only along the direction that is being tested, so a tilt of the spins away from that direction has no exchange field. Symmetry lets the spins cant when they lie along some of these directions. The projected form leaves out the energy of that canting, which can exceed the whole anisotropy, and reverse its sign.", "The finest k-mesh has 13,500 points. The directions' energies are summed on it by tetrahedra, which have no smearing but converge more slowly with the k-mesh. The density, the spin and orbital moments and the elements' shares have a Gaussian smearing of 0.1 eV. The PAW data and the cutoff, of 627 eV, are the defaults of the DFT code."]}, "run_times": {"this_property": ["r²SCAN single point (8 atoms, 500 k-points, spin-polarised): 49 s on 4 vCPUs (Intel Xeon).", "NumPy and SciPy, dipolar sum over the spin density: 5 s on 4 vCPUs (Intel Xeon).", "r²SCAN single point with force-theorem magnetic anisotropy, continued from the converged state, 2 runs (8 atoms, 500 k-points, spin-polarised): 7.8 min (4,000-point k-mesh for the non-self-consistent bands) and 17 min (13,500-point k-mesh for the non-self-consistent bands) on 4 vCPUs (Intel Xeon).", "Together these used 1.7 vCPU-hours."]}}